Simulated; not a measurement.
{"formula": "Na2In2GeS6", "space_group": "Cc", "property": "the gap and the moments in a hybrid functional", "method": {"name": "a hybrid functional, starting from the crystal as relaxed in r²SCAN+rVV10", "program": "dft", "settings": {"hybrid": "r2SCANh"}, "run_in": "r²SCANh", "as_run": ["The DFT code calculated the crystal as relaxed in r²SCAN+rVV10, with no atom moved, in r²SCANh, which has 10% exact exchange at every range, with the rest of exchange and correlation from r²SCAN."], "in_general": "Bands and any moments are made self-consistent in the hybrid from the ground state's magnetic order, with atoms held and without spin–orbit coupling. The less a crystal screens, the more exact exchange it needs. In our tests against 125 nonmagnetic solids' measured gaps, HSE06 was mostly nearer where PBE0 gave under 5 eV, which averaged 0.5 too wide. PBE0 was nearer above. Beyond 6.5 eV both fell short. The DFT code gives the levels and the moments, and our own scripts find the band edges among them."}, "notes": ["The DFT code calculated the crystal as relaxed in r²SCAN+rVV10, with no atom moved, in r²SCANh, which has 10% exact exchange at every range, with the rest of exchange and correlation from r²SCAN."], "structure": {"cell": {"a": 12.164, "b": 7.771, "c": 12.294, "beta": 109.05}, "sites": [["Na", "4a", 0, 0.0754, 0], ["Na", "4a", 0.2203, 0.3023, 0.6684], ["In", "4a", 0.0396, 0.4184, 0.3131], ["In", "4a", 0.3543, 0.0649, 0.0073], ["Ge", "4a", 0.2927, 0.2241, 0.2538], ["S", "4a", 0.02, 0.2758, 0.4832], ["S", "4a", 0.2156, 0.0022, 0.8099], ["S", "4a", 0.2173, 0.2526, 0.0655], ["S", "4a", 0.251, 0.4558, 0.3399], ["S", "4a", 0.4169, 0.1965, 0.626], ["S", "4a", 0.4843, 0.2294, 0.3021]], "relaxed_in": "r²SCAN+rVV10", "starting_structure": "a measured one from the Crystallography Open Database"}, "values": {"band_gap_by_r²SCANh_in_eV": 3.38}, "notes_on_the_results": {"notes": ["Band gap (r²SCANh): 3.38 eV, direct, at Γ. r²SCAN+rVV10's own gap is 2.71 eV, and direct."]}, "run_times": {"this_calculation": ["r²SCANh single point with band energies (22 atoms, 24 k-points, bands at 2 k-points): 44 s on 32 vCPUs (AMD EPYC)."]}}